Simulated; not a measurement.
{"property": "capture of carriers at a defect's level", "host": "β-Si₃N₄", "formula": "Si3N4", "space_group": "P6_3/m", "defect": "O on a site of N next to a vacancy of N", "symbol": "O_N–v_N", "level": "(0/-1)", "lies_on": "site 1 of N's 2 kinds (3 Si at a mean 1.73 Å in the crystal) and site 2 of N's 2 kinds (3 Si at a mean 1.74 Å in the crystal)", "method": "Every value is calculated by DFT, and not measured, in our plane-wave PAW DFT code. Each is under its method's name: the screened hybrid HSE06; DD-r²SCAN, which is r²SCAN with a share of 1/ε∞ = 0.248 of unscreened exact exchange; the middle-range hybrid HISS; or plain r²SCAN, whose gap is too narrow. The cell has 168 sites, on r²SCAN's lattice, with one mean-value k-point and smooth cutoffs centred on 510 eV (HSE06 and HISS) and 540 eV (DD-r²SCAN and r²SCAN). Each charge's start came from a search of many sites, shapes and spins in r²SCAN and HSE06, on an earlier build. HSE06 relaxed those starts. To find two states that a downhill path joins, one charge's structure is then given the other charge and relaxed. Each method relaxed both states at those spins, and followed each along the line through the minima, with closed shells kept unpolarised. Lower electronic states were searched for at both minima's structures, and not at the other points. The points take a looser SCF tolerance than the default, which moved a test's energy by under 0.2 meV. Where the carrier leaves its orbital on the defect, the difference of the two curves is extended as a straight line. Levels have Kumagai and Oba's correction (Phys. Rev. B 89, 195205), and count from that method's own band edges. The ions beyond the cell are added, as a second vibration that a point charge displaces, to the relaxation energies, Huang–Rhys factors, light, barriers and cross-sections. Cross-sections follow Alkauskas, Yan and Van de Walle (Phys. Rev. B 90, 075202), on each method's anharmonic curves. All take HSE06's electron–phonon coupling with the bands within 26 meV of the edge, uncorrected for the cell's charge, and a point charge's Sommerfeld factor at HSE06's harmonic mean mass. That analysis is by our own code. There is no spin–orbit coupling, dispersion term, vibrational entropy or narrowing of the gap by vibrations.", "lab_check": {"result": "This kind missed most of the marks that were set before it was compared with measurements. Only its levels passed. The figures are HSE06's, mostly for Si, Ge and GaN, and no gate oxide or silicon nitride was checked.", "levels": "Passed in HSE06 and DD-r²SCAN, and missed in the other two. 55 of 57 were found, and missed by 0.13 eV on average (10% of the gap), and by up to 0.67. DD-r²SCAN's missed by 0.13, HISS's by 0.18 and r²SCAN's by 0.28. Differences within a host missed by 0.14 eV, which is 90% of their mean size, though those over 0.2 eV had the right sign in 93% of pairs. The only three in oxides (Ga₂O₃ and ZnO) were all about 0.4 eV too shallow (34 to 71% of their depth). HSE06's gaps of GaN and AlN are 8% too narrow, and the other hybrids' 5 to 16% too wide. Oxides' gaps may be further off.", "relaxation_energies": "Missed. 20 were too large by 0.17 eV on average (53% of the measured mean), as an offset and not a factor, and the other hybrids' were larger still. In GaN about 0.07 eV of that comes from how the measured ones are defined. Changes within a host were good to 28%, and those over 0.1 eV had the right sign in 96% of pairs. Ten phonon energies were 37% too low, largely as they leave out the ions beyond the cell.", "light": "Missed. All 16 energies were too low, by 0.45 eV on average (17%; DD-r²SCAN's missed by 12% and HISS's by 11%) and by up to 1.3 in ZnO, though changes over 0.2 eV within a host all had the right sign. Ten widths in GaN were within 11% on average, but their order was unreliable.", "cross_sections": "Missed badly. 30 of 44 got a value. The 16 that release under three times their relaxation energy were off by a median factor of 10, and by up to 10⁵. The other 14 were off by a median factor of about 6,000, and by up to 10¹⁰ or more, nearly all too low, as were all 7 at attractive centres.", "barriers": "Missed. The cross-sections' own had a value for only 11, which missed by 0.02 eV on average, or as much as their size. Of the 16 classical barriers on the curves, 8 were under 0.1 eV, and the rest were 0.12 to 2.3 eV. So a high barrier or a small cross-section here doesn't show that the real capture is slow."}, "known_error": "A random sample, of 69 levels of 25 defects, was repeated in HSE06 in a cell about twice as large, at one k-point. In gaps over 2 eV the levels moved by 0.3% of the gap on average, the relaxation energies by 1.5% of their mean and the barriers by 5% of theirs. In narrower gaps those were 1.3%, 7% and 27%, the last mostly in a few cases. Cross-sections typically moved under twofold, but at worst by over 10⁵ (in Ge). By the later, fuller set of those repeats, about one in nine distances between the minima, and one in seven Huang–Rhys factors, moved by 10% or more. Searching 26 crossings in all coordinates changed their barriers by about 20% of their mean, and lowered 5 by over 0.1 eV. In a small cell, VASP's HSE06 repeated 172 sums of the two relaxation energies to 0.3% of their mean in the wider gaps, and to 0.5% in the narrower. In one more it ended in another electronic state, and was 55% higher. A barrier that rests on an extended curve is rough. Searching 61 defects again, with three times the random moves, found a lower state at 7 of their 183 stable charges (4%).", "definitions": "Q is the mass-weighted distance along the straight line from the higher charge's minimum (x = 0) to the lower's (x = 1). A charge's relaxation energy is its energy at the other's structure above its own minimum. Its phonon energy is from the cell's curvature along Q about that minimum, and its Huang–Rhys factor counts the phonons in its relaxation. A barrier on the curves is the least classical energy at which the two states meet, with the carrier at its band's edge. Tunnelling or a crossing off the line can make a real activation energy far lower, and a repulsive centre's field adds to it. Marcus's is (released − λ)²/4λ, for the mean relaxation energy λ, where the two are within twofold. A capture is inverted if it releases more than the final charge's relaxation energy. Light's energies are vertical ones, between the level and that band's edge. They're given where they lie in the gap and both charges keep the carrier on the defect, and don't show that it glows. A width is at half height, for a Gaussian. It takes one vibration along the line for all those in the cell, and so is narrower than they would give wherever soft and stiff ones both take part. A cross-section is for direct capture by many phonons alone, into one final structure, and is the coefficient over √(3kT/m), with the density-of-states mass. It leaves out capture through excited or hydrogen-like states, other vibrations, Auger capture and light, so a real one can be far larger. The carrier is taken to be in its band, though many oxides trap holes by themselves. A host's atom between the sites, with an empty site beside it, has sometimes just swung aside by about 1 Å, with its bonds whole. A small v is a vacancy.", "notes_with_values_in_HSE06_unless_they_name_another_method": ["Some of these results are doubtful; see the notes after them."], "band_gap_eV": {"HSE06": 5.77, "DD-r²SCAN": 6.95, "HISS": 6.62, "r²SCAN": 4.99}, "level_above_valence_band_eV": {"HSE06": 3.31, "DD-r²SCAN": 3.73, "HISS": 3.78, "r²SCAN": 2.6}, "distance_between_the_minima_u½Å": {"HSE06": 2.98, "DD-r²SCAN": 2.94, "HISS": 2.98, "r²SCAN": 2.88}, "longest_move_of_an_atom_Å": {"HSE06": 0.47, "DD-r²SCAN": 0.46, "HISS": 0.47, "r²SCAN": 0.45}, "part_of_each_relaxation_energy_from_ions_beyond_the_cell_eV": 0.21, "states": [{"charge": 0, "net_spin_μB": 0, "structure_in_HSE06": "One O lies on a 3-fold site of N, with 3 Si at 1.72 to 2.07 Å. A 3-fold site of N is empty, 2.72 Å from the O. Of the host's other atoms, these have drawn together: Si–Si from 3.05 to 2.49 Å and Si–Si from 3.05 to 2.49 Å.", "relaxation_energy_eV": {"HSE06": 0.98, "DD-r²SCAN": 0.99, "HISS": 1.02, "r²SCAN": 0.93}, "phonon_energy_meV": {"HSE06": 31, "DD-r²SCAN": 30, "HISS": 30, "r²SCAN": 30}, "Huang_Rhys_factor": {"HSE06": 26.0, "DD-r²SCAN": 28.0, "HISS": 29.0, "r²SCAN": 25.0}}, {"charge": -1, "net_spin_μB": 1, "structure_in_HSE06": "One O lies on a 3-fold site of N, with 2 Si at 1.64 to 1.65 Å. A 3-fold site of N is empty, 2.95 Å from the O. Of the host's other atoms, these have drawn together: Si–Si from 3.05 to 2.33 Å and Si–Si from 3.05 to 2.33 Å.", "relaxation_energy_eV": {"HSE06": 1.27, "DD-r²SCAN": 1.33, "HISS": 1.36, "r²SCAN": 1.23}, "phonon_energy_meV": {"HSE06": 33, "DD-r²SCAN": 35, "HISS": 35, "r²SCAN": 34}, "Huang_Rhys_factor": {"HSE06": 33.0, "DD-r²SCAN": 34.0, "HISS": 35.0, "r²SCAN": 32.0}}], "electron_capture": {"reaction": "O_N–v_N(0) + e⁻ → O_N–v_N(-1)", "centre": "neutral", "energy_released_eV": {"HSE06": 2.46, "DD-r²SCAN": 3.22, "HISS": 2.85, "r²SCAN": 2.39}, "barrier_rests_on_an_extended_curve_in": "HSE06, DD-r²SCAN, HISS and r²SCAN", "Marcus's_barrier_eV": {"HSE06": 0.4, "DD-r²SCAN": 0.92, "HISS": 0.58, "r²SCAN": 0.4}, "emitted_light_eV": {"HSE06": 1.19, "DD-r²SCAN": 1.89, "HISS": 1.49, "r²SCAN": 1.16}, "its_width_at_0_K_eV": {"HSE06": 0.56, "DD-r²SCAN": 0.59, "HISS": 0.6, "r²SCAN": 0.56}, "absorbed_light_that_frees_the_carrier_eV": {"HSE06": 3.44, "DD-r²SCAN": 4.21, "HISS": 3.87, "r²SCAN": 3.32}, "direct_multiphonon_cross_section_at_300_K_cm²": {"HSE06": 6.4e-19, "DD-r²SCAN": 2.7e-22, "HISS": 5.7e-20, "r²SCAN": 1e-18}, "its_range_among_the_hybrids_in_decades": 3.4, "in_HSE06": {"coupling_eV_per_u½Å": 0.0084, "coupling_taken_at": "O_N–v_N(-1)", "Sommerfeld_factor_at_300_K": 1.0, "coefficient_at_300_K_cm³_per_s": 8.9e-12, "cross_section_cm²": {"150 K": 3.9e-19, "450 K": 1.2e-18}, "its_activation_energy_near_300_K_eV": 0.03}}, "hole_capture": {"reaction": "O_N–v_N(-1) + h⁺ → O_N–v_N(0)", "centre": "attractive", "energy_released_eV": {"HSE06": 3.31, "DD-r²SCAN": 3.73, "HISS": 3.78, "r²SCAN": 2.6}, "barrier_on_the_curves_eV": {"DD-r²SCAN": "not found, as too few points count", "HISS": "not found, as too few points count"}, "Marcus's_barrier_eV": {"HSE06": 1.06, "DD-r²SCAN": 1.42, "HISS": 1.4, "r²SCAN": 0.54}, "emitted_light_eV": {"HSE06": 2.33, "DD-r²SCAN": 2.74, "HISS": 2.75, "r²SCAN": 1.67}, "its_width_at_0_K_eV": {"HSE06": 0.5, "DD-r²SCAN": 0.51, "HISS": 0.52, "r²SCAN": 0.49}, "absorbed_light_that_frees_the_carrier_eV": {"HSE06": 4.57, "DD-r²SCAN": 5.06, "HISS": 5.14, "r²SCAN": 3.82}, "doubts_on_the_cross_section": "In HSE06 the capture releases over three times its relaxation energy, where one vibration gives far too little, and other routes usually take over. An attractive centre often captures much faster through its hydrogen-like states.", "direct_multiphonon_cross_section_at_300_K_cm²": {"HSE06": 3.1e-24, "r²SCAN": 7e-20}, "in_HSE06": {"coupling_eV_per_u½Å": 0.028, "coupling_taken_at": "O_N–v_N(0)", "Sommerfeld_factor_at_300_K": 21.0, "coefficient_at_300_K_cm³_per_s": 3.5e-17, "cross_section_cm²": {"150 K": 1.2e-24, "450 K": 1.4e-23}, "its_activation_energy_near_300_K_eV": 0.07}}, "agreement_between_methods": {"the_level_lies": {"in the gap's upper half": "HSE06, DD-r²SCAN, HISS and r²SCAN"}, "the_lower_barrier_on_the_curves_is": {"the electron's": "HSE06 and r²SCAN"}, "the_electron's_capture_is": {"inverted": "HSE06, DD-r²SCAN, HISS and r²SCAN"}, "the_hole's_capture_is": {"inverted": "HSE06, DD-r²SCAN, HISS and r²SCAN"}, "range_of_λ_among_the_hybrids_as_percent_of_its_mean": 6}, "atoms_in_HSE06": {"orbital_that_takes_the_carrier": "By Löwdin's projections at x = 0.5 and one k-point, which can make like atoms differ, it has 61% on Si1 (mostly p), and 1% on the half of the atoms that is furthest from the defect.", "bonds_and_near_distances_that_change_most_Å_from_0_to_-1": ["Si1–O1 2.072 → 2.772", "Si1–Si4 2.487 → 2.334", "Si1–Si3 2.487 → 2.335", "Si5–O1 1.769 → 1.647", "Si2–O1 1.719 → 1.642", "Si1–N1 1.836 → 1.905", "Si3–Si4 3.091 → 3.060"], "shortest_distances_between_a_vacancy's_neighbours_Å": ["Si–Si 2.49 → 2.33 (3.05 in the perfect crystal)", "Si–Si 2.49 → 2.33 (3.05 in the perfect crystal)", "Si–Si 3.09 → 3.06 (2.91 in the perfect crystal)"], "columns": "atom | place at x = 0, in Å from the defect's middle | move to x = 1, in Å | moments at x = 0 and 1, in μB | Bader charges likewise", "nearest_atoms": ["O1 | -0.64 1.20 0.00 | -0.06 0.23 0.00 | 0.00 0.02 | -1.70 -1.69", "Si1 | -0.48 -0.86 0.00 | 0.08 -0.46 0.00 | 0.00 0.51 | 2.12 1.93", "Si2 | 0.92 1.94 0.00 | -0.06 0.01 0.00 | 0.00 0.02 | 3.21 3.22", "Si3 | 1.34 -1.55 1.55 | 0.00 -0.07 -0.01 | 0.00 0.07 | 2.13 1.85", "Si4 | 1.34 -1.56 -1.54 | 0.00 -0.07 0.02 | 0.00 0.07 | 2.13 1.85", "Si5 | -2.08 2.22 0.00 | -0.02 0.06 0.00 | 0.00 0.00 | 3.20 3.22", "N1 | -1.65 -1.08 -1.41 | -0.01 -0.02 -0.01 | 0.00 0.04 | -2.35 -2.35", "N2 | 1.59 -3.32 1.46 | 0.10 -0.05 0.02 | 0.00 0.02 | -2.38 -2.39"]}, "curves_in_HSE06": {"columns": "x | Q in u½Å | the cell's energy in eV above its own minimum, of O_N–v_N(0) | of O_N–v_N(-1). Brackets mark a point that the curve leaves out, as one charge's electrons are changing their state there or before it, and a dash one that wasn't obtained.", "points": ["-0.89 | -2.66 | 2.706 | –", "-0.75 | -2.24 | 1.496 | –", "-0.58 | -1.72 | 0.666 | (2.598)", "-0.42 | -1.24 | 0.277 | (2.044)", "0.00 | 0.00 | 0.000 | 1.059", "0.25 | 0.75 | 0.054 | 0.616", "0.50 | 1.49 | 0.198 | 0.282", "0.75 | 2.24 | 0.433 | 0.072", "1.00 | 2.98 | 0.776 | 0.000", "1.35 | 4.02 | 1.467 | 0.150", "1.70 | 5.06 | 2.413 | 0.606", "2.05 | 6.12 | 3.641 | 1.396", "2.44 | 7.27 | (5.192) | 2.585"]}, "host_crystal": {"primitive_cell_Å": ["0.0000 0.0000 -2.9061", "3.8027 -6.5865 0.0000", "-7.6055 0.0000 0.0000"], "supercell_matrix": [[0, 2, 1], [0, 1, -1], [-4, -1, 0]], "nearest_image_Å": 13.2, "means_over_directions_in_r²SCAN": {"optical_permittivity": 4.02, "static_permittivity": 7.75, "mean_longitudinal_optical_phonon_meV": 130}, "masses_of_one_band_and_valley_in_HSE06": {"electron": {"density_of_states": 0.71, "harmonic_mean": 0.47}, "hole": {"density_of_states": 1.0, "harmonic_mean": 0.96}}}, "notes_on_the_results": {"notes_with_values_in_HSE06_unless_they_name_another_method": ["This O_N–v_N(0) lies 0.83 eV above the lowest that was found at that charge, and so is metastable. The level between the two charges' lowest states is at 4.14 eV from the valence band's edge."]}, "run_times": ["HSE06 relaxation and search for lower electronic states in our DFT code, 4 runs (167 atoms): 17 to 25 s each on one H100.", "HSE06 in our DFT code: both charges' relaxations, the points of both curves, and the searches for lower electronic states (167 atoms): 118 s on one H100.", "HSE06 relaxation of the perfect supercell, and band edges in the primitive cell, in our DFT code (168 atoms): 12 s on one H200.", "HSE06 electron–phonon couplings with the band edges in our DFT code (167 atoms): 114 s on one H100.", "DD-r²SCAN in our DFT code: both charges' relaxations, the points of both curves, and the searches for lower electronic states (167 atoms): 215 s on one H100.", "DD-r²SCAN relaxation of the perfect supercell, and band edges in the primitive cell, in our DFT code (168 atoms): 16 s on one H200.", "HISS in our DFT code: both charges' relaxations, the points of both curves, and the searches for lower electronic states (167 atoms): 259 s on one H100.", "HISS relaxation of the perfect supercell, and band edges in the primitive cell, in our DFT code (168 atoms): 27 s on one H200.", "r²SCAN in our DFT code: both charges' relaxations, the points of both curves, and the searches for lower electronic states (167 atoms): 753 s on 32 vCPUs (AMD EPYC 9755).", "r²SCAN relaxation of the perfect supercell, and band edges in the primitive cell, in our DFT code (168 atoms): 9 s on 32 vCPUs (AMD EPYC)."]}